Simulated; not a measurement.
{"formula": "CH3O3PPb", "space_group": "R-3", "property": "refractive index and optical absorption", "method": {"name": "r²SCAN+rVV10 by independent particles, moved to HSE06's gap, without excitons, local fields, phonons or spin–orbit coupling", "program": "dft", "known_error": "In our tests on 54 crystals with direct gaps over 1.2 eV, it missed the refractive index measured below the gap by 3% on average, while Abbe numbers were about a quarter too high, and absorption near the edge was often only half the measured."}, "notes": ["If p, d or f levels of Pb form a band edge, spin–orbit coupling mixes them, which can brighten a weak or forbidden transition, though not one that parity forbids.", "Coordinates of k are in the reciprocal axes of the conventional cell.", "The remaining notes are on the crystal's structure and ground state.", "The gap in r²SCAN+rVV10 is typically 20 to 30% too narrow, by our tests.", "With spin–orbit coupling a gap in r²SCAN+rVV10 is usually too narrow, so it needn't be nearer the real one than the gap without."], "caution": "Some of these results are doubtful; see the notes after them.", "structure": {"cell": {"a": 19.504, "c": 6.89}, "sites": [["Pb", "18f", 0.0479, 0.4455, 0.3621], ["H", "18f", 0.0193, 0.1507, 0.3415], ["H", "18f", 0.0795, 0.1616, 0.136], ["H", "18f", 0.0919, 0.8759, 0.3504], ["C", "18f", 0.0715, 0.1923, 0.2585], ["P", "18f", 0.0601, 0.4536, 0.8379], ["O", "18f", 0.0169, 0.7641, 0.9489], ["O", "18f", 0.0137, 0.4056, 0.0149], ["O", "18f", 0.0101, 0.4723, 0.6994]], "relaxed_in": "r²SCAN+rVV10", "starting_structure": "a calculated one from the Materials Project"}, "values": {"refractive_index_at_long_wavelengths": 1.7, "electronic_permittivity": 2.9, "refractive_index_at_589_nm": 1.73, "refractive_index_at_589_nm_by_polarisation": {"across c": 1.72, "along c": 1.75}, "birefringence_at_long_wavelengths": 0.026, "birefringence_at_589_nm": 0.028, "abbe_number": 37, "onset_of_direct_absorption_at_1_per_μm_eV": 5.65, "onset_above_band_gap_eV": 0.35, "onset_of_direct_absorption_at_10_per_μm_eV": 6.04, "direct_absorption_at_589_nm_per_μm": 0, "efficiency_of_an_ideal_solar_cell_0.5_μm_thick_by_direct_absorption_percent": 0.0}, "ground_state": {"method": "r²SCAN+rVV10", "program": "dft", "energy_above_hull_meV_per_atom": 22, "magnetic_order": "none"}, "notes_on_the_results": {"notes": ["Every transition is moved up by 0.72 eV, which makes the least direct gap 5.61 eV, as in HSE06. The band gap in HSE06 is 5.30 eV, and without phonons nothing is absorbed between the two.", "The transition across r²SCAN+rVV10's least direct gap, at a point near k = (0.92, −0.17, 0.33), is weak: its Kane energy 2|p|²/m is 0.02 eV, as a mean over polarisations (0.03 across c and 0.01 along c). The first transition at that point whose mean Kane energy is 1 eV or more lies 0.69 eV higher.", "Up to 13 eV, the mean ε₂, smoothed by 0.1 eV, has peaks of 4.2 at 7.6 eV and 2.5 at 11.3 eV.", "Spin–orbit coupling, which is left out, narrows the least direct gap by 0.28 eV, and may move the onsets by as much.", "The onsets share the error of HSE06's gap. In our tests on crystals other than halides to which it gave 4 to 6 eV, HSE06 missed 14 measured band gaps by 0.4 eV on average, nearly always too narrow, and 28 edges of absorption by as much, either way.", "The remaining notes are on the crystal's structure and ground state.", "The ground state's band edges weren't searched for again with spin–orbit coupling, so its gap with that may be too wide."]}, "run_times": {"this_property": ["HSE06 single point with band energies (54 atoms, 7 k-points, bands at 4 k-points): 45 s on 16 vCPUs (AMD EPYC).", "r²SCAN+rVV10 single point with independent-particle optics (54 atoms, 28 k-points, 293 bands, k·p interpolation between the k-points): 59 s on 16 vCPUs (AMD EPYC).", "r²SCAN+rVV10 single point with independent-particle optics (54 atoms, 28 k-points, 1 k-point for the optics, 101 empty bands): 41 s on 16 vCPUs (AMD EPYC).", "Together these used 39 vCPU-minutes."]}}